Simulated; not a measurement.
{"formula": "La2Be2GeO7", "space_group": "P-42_1m", "property": "Seebeck coefficient against doping and temperature", "of": {"carriers": "electrons"}, "method": {"name": "Boltzmann equation at a constant relaxation time, on HSE06's bands with spin–orbit coupling", "program": "The DFT code and BoltzTraP2 26.3.1", "known_error": "In our only tests with gaps over 1 eV in r²SCAN, on three oxides and TiCoSb, whose gaps reach 2.2 eV, it fell short of all 14 measured coefficients, typically by a third. Our tests had bands that were fitted to HSE06's levels at fewer k-points."}, "notes": ["Each mass is that of one parabolic band with as many electrons and the same conductivity or Seebeck coefficient.", "The values without an axis are for grains of all orientations side by side.", "While one sign of carrier conducts, the coefficient depends on how the relaxation time changes with energy, and not on its length. The second set of values has scattering in proportion to the density of states, which in doped crystals missed measurements by more, nearly always falling short, and sometimes had the wrong sign.", "The highest power factor is sought among the dopings of 10¹⁷ to 10²¹ per cm³ that give the coefficient the carriers' own sign, and leave the Fermi level within 0.5 eV of the gap.", "Doping only moves the Fermi level in the static crystal's bands, which is crude at 10²¹ per cm³. Phonon drag and polarons are left out, and whether the crystal can be so doped or so heated isn't calculated.", "The remaining notes are on the crystal's structure and ground state.", "The gap in r²SCAN is typically 20 to 30% too narrow, by our tests."], "caution": "Some of these results are doubtful; see the notes after them.", "structure": {"cell": {"a": 7.682, "c": 4.959}, "sites": [["La", "4e", 0.1608, 0.6608, 0.498], ["Be", "4e", 0.3672, 0.8672, 0.0372], ["Ge", "2a", 0, 0, 0], ["O", "2c", 0, 0.5, 0.8357], ["O", "4e", 0.3577, 0.8577, 0.7191], ["O", "8f", 0.077, 0.1735, 0.803]], "relaxed_in": "r²SCAN", "starting_structure": "a measured one from the Crystallography Open Database"}, "values": {"net_doping_per_cm3": [1e+18, 1e+19, 1e+20, 1e+21], "seebeck_coefficient_microvolt_per_K": {"300 K": [-410, -218, -72, null], "600 K": [-501, -306, -131, -32], "900 K": [-557, -360, -176, -51]}, "seebeck_coefficient_with_scattering_by_density_of_states_microvolt_per_K": {"300 K": [-362, -174, -42, null], "600 K": [-448, -254, -84, 22], "900 K": [-498, -302, -119, 18]}, "seebeck_coefficient_by_axis_microvolt_per_K": {"a": {"300 K": [-410, -219, -73, null], "600 K": [-504, -308, -134, -36], "900 K": [-561, -364, -181, -54]}, "c": {"300 K": [-407, -216, -68, null], "600 K": [-495, -299, -122, -12], "900 K": [-544, -347, -161, -41]}}, "conductivity_over_relaxation_time_1e18_per_ohm_m_s": {"300 K": [0.053, 0.52, 4.8, null], "600 K": [0.05, 0.49, 4.6, 28], "900 K": [0.046, 0.45, 4.3, 25]}, "conductivity_over_relaxation_time_by_axis_1e18_per_ohm_m_s": {"a": {"300 K": [0.059, 0.58, 5.5, null], "600 K": [0.056, 0.55, 5.2, 36], "900 K": [0.052, 0.52, 4.9, 32]}, "c": {"300 K": [0.041, 0.4, 3.6, null], "600 K": [0.037, 0.37, 3.3, 13], "900 K": [0.033, 0.32, 2.9, 13]}}, "fermi_level_above_the_conduction_band_bottom_eV": {"300 K": [-0.06, 0.01, 0.14, null], "600 K": [-0.17, -0.05, 0.12, 0.5], "900 K": [-0.31, -0.13, 0.09, 0.46]}, "conductivity_mass_in_electron_masses": {"300 K": [0.53, 0.54, 0.58, null], "600 K": [0.57, 0.57, 0.61, 1.0], "900 K": [0.62, 0.62, 0.66, 1.1]}, "seebeck_mass_in_electron_masses": {"300 K": [0.52, 0.52, 0.53, null], "600 K": [0.53, 0.53, 0.55, 0.54], "900 K": [0.55, 0.55, 0.56, 0.58]}, "highest_power_factor_over_relaxation_time_1e10_W_per_m_K2_s": {"300 K": 3.0, "600 K": 7.9, "900 K": 14}, "doping_at_that_power_factor_per_cm3": {"300 K": 3e+19, "600 K": 9e+19, "900 K": 2e+20}, "seebeck_coefficient_at_that_power_factor_microvolt_per_K": {"300 K": -138, "600 K": -138, "900 K": -145}, "gap_of_these_bands_eV": 5.94}, "ground_state": {"method": "r²SCAN", "program": "dft", "energy_above_hull_meV_per_atom": 0, "magnetic_order": "none"}, "notes_on_the_results": {"notes": ["HSE06's levels were calculated at every k-point. A rough fit to them, from r²SCAN's bands, served only to choose the first of those k-points.", "The bands have a gap of 5.94 eV, against a gap of 4.90 eV in r²SCAN with spin–orbit coupling. HSE06 places f bands only roughly, so these results would be unreliable if the narrow f bands of La lay near a band edge, which this calculation doesn't tell.", "Within 0.3 eV of their bottom, the conduction bands have minima at Γ (one valley).", "The sums count the calculated bands' states within 1.2 eV of the band edges, with BoltzTraP2's limit on the Fermi function's argument (fd._FD_XMAX) set to 60. For the second set, our script finds the mean squared velocity at each energy in bins of 0.005 meV, on up to eight randomly shifted k-meshes.", "BoltzTraP2 interpolated the bands from 60 k-points that symmetry leaves distinct, and misses further points near the edges by about 1 meV. As a check, the sums were repeated with those further points in the interpolation, with other random shifts. That changes the given tables of Seebeck coefficients and conductivities by 3% or less, with a coefficient's size taken as at least 86 μV/K and at most 500.", "A null Seebeck coefficient at one doping is where the Fermi level would lie over 0.5 eV beyond the gap, which wasn't calculated."]}, "run_times": {"this_property": ["r²SCAN+SOC single point with band energies, 6 runs (24 atoms, 45 k-points): from 36 s (bands at 17 k-points) to 55 s (bands at 28 k-points) on 16 vCPUs (Intel Xeon), summing to 4.2 min.", "Gaussian-process model of a hybrid's correction to the bands, 4 runs: 1 to 2 s each on 4 vCPUs (AMD EPYC), summing to 5 s.", "HSE06+SOC single point with band energies, 4 runs (24 atoms, 16 k-points, light settings): from 77 s to 3.7 min (both of those: bands at 9 k-points) on 32 vCPUs, summing to 12 min.", "HSE06+SOC single point with band energies, 2 runs (24 atoms, 16 k-points, light settings): 13 min (bands at 57 k-points) and 19 min (bands at 58 k-points) on 32 vCPUs (Intel Xeon).", "BoltzTraP2, band interpolation and Boltzmann transport, 2 runs (24 atoms, 34 bands): 29 s (60 irreducible k-points) and 30 s (84 irreducible k-points) on 4 vCPUs (Intel Xeon).", "BoltzTraP2, band interpolation and search for valleys (24 atoms, 34 bands, 60 irreducible k-points): 2 s on 4 vCPUs (Intel Xeon).", "Together these used 25 vCPU-hours."]}}